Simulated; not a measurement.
{"material": "amorphous SiO₂/largely crystalline HfO₂ with an oxide layer of 75% Ti and 25% Ge", "family": "dipole layers between amorphous silica and largely crystalline hafnia", "design": {"dopant": "Ti", "codopant": "Ge", "share": 25}, "added_cations_1e14_per_cm2": {"Ge": 1.81, "Ti": 5.44}, "method": "Learned potentials made this structure. NEP89 quenched the two films, and PET-MAD relaxed them, and then, with every mass set to 25 u, melted the middle of the stack at 5000 K, held it at 3200 K for 4.5 ps, cooled it to 1400 K in 9 ps and then to 100 K, and relaxed it. r²SCAN at 500 eV (PAW, Γ point, dipole correction) then relaxed it for up to 12 steps, towards 0.12 eV/Å. Atoms tagged 0 stayed where the potentials put them, and those tagged 2 moved as one body. The undoped stacks' and crystalline oxides' values were calculated beforehand in the DFT code, with the same PAW files. A threshold shift is the vacuum step of a blank, which is the same stack with a layer of HfO₂, less this stack's.", "check_against_measurements": "This method missed its check: for six elements, differences between mean shifts were 0.32 V off, where 0.25 was allowed and predicting no change gives 0.44. That supports a large change's direction, and not its size. The other quantities are unchecked. No measured shift was compared for Ge. Measured with Ti alone, in other stacks: about +0.25 V for 1 nm of its oxide (Maeng et al., Applied Physics Letters 96, 082905, 2010).", "limits": "There is no silicon channel, gate metal or fixed charge, and the layer was put at the interface by hand. The potentials have no explicit long-range electrostatics. PET-MAD's energies favour large dipoles more than r²SCAN's do, so it probably exaggerates differences between layers. The slab's free faces can set its gap. The melt's height is fixed by an assumed volume for each oxide, which the added thickness mostly repeats.", "note": "This is one small glass. Its step scatters from glass to glass by 0.6 to 1.2 V, depending on the layer, so only the mean of many is a prediction. A state's shares are as the DFT code divides it among the atoms, and another division would give other shares.", "zero_of_the_shifts": "The blank only adds HfO₂ to HfO₂, which should shift nothing, yet its vacuum step lies 0.26 ± 0.05 V from that of the stack with no layer, for an unknown cause. So the zero of these shifts is unsure by about that much, and those from the blank were mostly more negative than the measured ones. This layer's mean shift is negative from the blank and positive from the stack with no layer, so the calculation doesn't show which way it moves a threshold.", "threshold_shift_of_all_cells_V": {"mean": -0.078, "standard_error": 0.054, "cells": 124, "mean_from_the_stack_with_no_layer": 0.187}, "r2SCAN": {"vacuum_step_hafnia_less_silica_eV": -2.185, "slab_gap_eV": 3.175, "highest_filled_state_shares": {"Si": 0.01, "O": 0.95, "Hf": 0.02, "Ge": 0.0, "Ti": 0.02}, "lowest_empty_state_shares": {"Si": 0.01, "O": 0.19, "Hf": 0.01, "Ge": 0.0, "Ti": 0.79}, "threshold_shift_V": 0.401, "largest_force_left_eV_per_angstrom": 0.081, "dopants": {"Ge": {"effective_coordination_number": 3.98, "oxygen_bond_angstrom": 1.74, "share_of_its_oxygens_on_Si": 0.25, "share_of_its_oxygens_on_Hf": 0.75}, "Ti": {"effective_coordination_number": 4.43, "oxygen_bond_angstrom": 1.882, "share_of_its_oxygens_on_Si": 0.48, "share_of_its_oxygens_on_Hf": 0.52}}, "Si_O_Si_bridges": 40, "oxygens_on_one_Si": 16, "O_O_bonds": 0}, "structure_from_the_learned_potentials": {"cell_angstrom": [10.5, 10.5, 29.0], "elements": "Si Si Si O O Si O Si O O O O O Si O Si O Si O O O Si O O Si O O O O O Si Si Si O Si Si O Si O O O O Si O Si O O O O O Si Si O O O Si Si O O O Si O O Si O O O O O O O O O O Hf O Hf Hf Hf O O Hf O O O O O O Hf Hf O Hf Hf O O Hf Hf O O Hf Hf Hf O O O Hf O Hf O Hf Hf O O O O O Hf O O Hf O O O O O O O O O O Hf O O O O O Hf O O Hf O O O Hf O Ge O O O Ti O O O Ti O Ti O Ti Ti O O O O O Ge Ti O O", "tags": "011111111000010101011101111100100011001111100111110000000001000010010111211122221121122112212122121221212111221211121122111121211211222121222221111111111111111111111111", "positions_angstrom": [[6.223, 4.49, 6.541], [5.94, 4.346, 9.6], [8.589, 6.498, 11.662], [3.035, 2.484, 12.141], [7.738, 5.786, 12.878], [0.874, 5.629, 10.701], [1.033, 4.952, 9.243], [0.001, 5.315, 15.328], [2.515, 0.128, 14.745], [4.187, 0.811, 5.891], [7.568, 8.087, 5.992], [6.368, 3.982, 8.069], [7.666, 4.291, 5.793], [4.12, 10.416, 14.571], [9.73, 7.758, 7.474], [7.405, 9.885, 12.551], [4.166, 2.169, 8.085], [8.356, 2.808, 10.605], [9.373, 4.705, 7.728], [8.396, 2.455, 12.174], [3.442, 6.798, 15.594], [10.121, 9.044, 12.649], [4.89, 8.663, 6.346], [8.987, 10.153, 12.789], [4.084, 8.84, 11.876], [5.509, 5.89, 9.79], [7.619, 7.206, 10.611], [5.208, 8.331, 10.801], [3.679, 10.112, 8.184], [10.27, 10.38, 7.201], [7.431, 0.084, 9.422], [9.988, 9.17, 8.215], [6.169, 7.696, 6.801], [6.127, 0.39, 8.366], [6.156, 7.353, 9.93], [4.413, 2.406, 11.329], [9.416, 6.224, 5.444], [9.2, 7.764, 5.939], [9.794, 3.248, 10.055], [1.543, 4.801, 11.868], [0.569, 8.978, 13.923], [7.741, 6.016, 20.188], [1.469, 8.686, 10.343], [8.571, 9.499, 8.892], [10.389, 3.931, 8.74], [3.844, 7.558, 12.84], [8.004, 1.571, 9.626], [7.296, 4.029, 10.43], [0.314, 9.353, 11.251], [6.735, 0.475, 13.514], [9.216, 4.729, 6.098], [3.746, 9.859, 6.564], [6.428, 7.874, 8.425], [5.076, 3.48, 5.936], [2.205, 9.547, 6.024], [0.645, 10.102, 5.868], [0.906, 2.618, 6.198], [0.977, 9.071, 8.835], [0.717, 1.18, 5.396], [4.672, 3.572, 10.223], [3.995, 2.358, 6.465], [5.842, 6.102, 6.503], [2.51, 2.918, 6.073], [4.596, 0.791, 8.847], [4.501, 1.018, 10.439], [0.59, 2.769, 7.818], [10.373, 3.712, 5.522], [1.502, 7.104, 10.588], [10.183, 8.895, 5.173], [4.119, 4.968, 13.711], [7.085, 10.085, 10.955], [2.857, 9.265, 10.906], [9.767, 4.636, 22.005], [4.62, 3.488, 20.036], [9.871, 1.767, 19.639], [9.897, 3.84, 15.257], [1.018, 0.501, 22.298], [6.267, 8.41, 23.395], [2.763, 3.163, 23.397], [6.267, 9.884, 22.006], [10.23, 0.83, 15.445], [1.555, 9.967, 18.394], [6.266, 1.911, 21.812], [4.58, 1.366, 15.208], [6.026, 9.221, 18.409], [4.515, 1.866, 23.77], [1.017, 1.872, 23.77], [4.602, 0.883, 20.187], [4.641, 4.812, 18.462], [9.766, 3.165, 23.397], [2.768, 9.886, 22.012], [9.734, 7.151, 19.758], [6.264, 3.162, 23.397], [0.839, 5.402, 16.769], [1.017, 7.12, 23.771], [9.77, 8.414, 23.399], [6.212, 2.112, 19.549], [2.767, 1.914, 21.812], [8.224, 8.388, 19.445], [4.516, 0.5, 22.297], [4.514, 5.748, 22.291], [8.0, 10.093, 18.166], [6.27, 7.16, 21.808], [1.201, 0.618, 20.151], [8.012, 1.867, 23.768], [2.483, 3.95, 13.359], [0.997, 5.858, 20.148], [2.993, 2.091, 19.664], [8.018, 7.117, 23.764], [1.016, 5.753, 22.294], [6.255, 7.616, 19.644], [1.013, 4.314, 23.824], [7.881, 0.65, 20.084], [2.584, 1.129, 17.783], [0.992, 3.056, 20.028], [4.515, 4.308, 23.818], [9.094, 2.27, 16.166], [0.772, 8.242, 19.343], [9.773, 1.916, 21.814], [2.767, 8.412, 23.397], [4.556, 6.333, 20.112], [6.611, 4.112, 18.344], [3.203, 8.94, 18.998], [10.03, 2.981, 17.938], [8.015, 4.309, 23.82], [7.613, 8.907, 16.448], [9.769, 9.886, 22.01], [9.953, 0.112, 18.373], [8.245, 3.16, 20.03], [6.266, 4.633, 22.005], [2.658, 7.24, 19.655], [9.467, 5.504, 18.516], [4.518, 7.115, 23.764], [2.765, 7.163, 21.81], [9.777, 7.166, 21.811], [7.702, 1.468, 17.618], [8.015, 5.748, 22.293], [4.371, 4.35, 16.517], [2.763, 4.636, 22.009], [8.016, 0.498, 22.297], [4.519, 9.556, 23.822], [8.015, 9.558, 23.823], [1.019, 9.562, 23.827], [0.916, 4.434, 18.609], [5.569, 2.654, 12.43], [0.936, 10.079, 15.219], [9.398, 7.576, 12.623], [9.342, 6.443, 15.15], [6.246, 6.84, 15.154], [2.688, 5.212, 16.115], [1.123, 9.16, 16.655], [7.059, 8.444, 13.214], [4.972, 2.152, 17.904], [7.034, 2.238, 13.393], [2.48, 3.337, 15.376], [7.85, 7.038, 14.203], [1.382, 5.452, 14.456], [4.54, 6.63, 14.216], [3.765, 2.331, 16.561], [4.82, 9.242, 15.509], [4.356, 10.044, 12.967], [5.868, 6.722, 17.924], [9.752, 5.715, 10.927], [7.516, 2.689, 15.041], [8.062, 4.614, 19.113], [5.962, 8.301, 16.643], [2.743, 3.612, 18.234], [2.885, 6.019, 18.089]]}, "structure_after_r2SCAN": {"cell_angstrom": [10.5, 10.5, 29.0], "elements": "Si Si Si O O Si O Si O O O O O Si O Si O Si O O O Si O O Si O O O O O Si Si Si O Si Si O Si O O O O Si O Si O O O O O Si Si O O O Si Si O O O Si O O Si O O O O O O O O O O Hf O Hf Hf Hf O O Hf O O O O O O Hf Hf O Hf Hf O O Hf Hf O O Hf Hf Hf O O O Hf O Hf O Hf Hf O O O O O Hf O O Hf O O O O O O O O O O Hf O O O O O Hf O O Hf O O O Hf O Ge O O O Ti O O O Ti O Ti O Ti Ti O O O O O Ge Ti O O", "tags": "011111111000010101011101111100100011001111100111110000000001000010010111211122221121122112212122121221212111221211121122111121211211222121222221111111111111111111111111", "positions_angstrom": [[6.223, 4.49, 6.541], [5.939, 4.348, 9.595], [8.583, 6.496, 11.608], [2.98, 2.469, 12.071], [7.733, 5.741, 12.803], [0.894, 5.66, 10.626], [1.062, 4.938, 9.199], [-0.103, 5.302, 15.29], [2.454, 0.166, 14.695], [4.187, 0.811, 5.891], [7.568, 8.087, 5.992], [6.368, 3.982, 8.069], [7.666, 4.291, 5.793], [4.058, 10.421, 14.526], [9.73, 7.758, 7.474], [7.389, 9.867, 12.515], [4.166, 2.169, 8.085], [8.353, 2.8, 10.596], [9.373, 4.705, 7.728], [8.377, 2.424, 12.165], [3.355, 6.774, 15.485], [10.092, 8.986, 12.623], [4.89, 8.663, 6.346], [8.974, 10.11, 12.746], [4.054, 8.857, 11.84], [5.507, 5.889, 9.801], [7.59, 7.242, 10.615], [5.168, 8.345, 10.764], [3.679, 10.112, 8.184], [10.27, 10.38, 7.201], [7.429, 0.084, 9.406], [9.988, 9.17, 8.215], [6.169, 7.696, 6.801], [6.127, 0.39, 8.366], [6.134, 7.36, 9.919], [4.386, 2.408, 11.304], [9.416, 6.224, 5.444], [9.2, 7.764, 5.939], [9.793, 3.28, 10.076], [1.458, 4.804, 11.828], [0.57, 8.955, 13.869], [7.662, 5.953, 20.078], [1.482, 8.666, 10.318], [8.571, 9.499, 8.892], [10.389, 3.931, 8.74], [3.793, 7.564, 12.781], [8.018, 1.567, 9.615], [7.291, 4.023, 10.433], [0.264, 9.222, 11.21], [6.732, 0.455, 13.491], [9.216, 4.729, 6.098], [3.746, 9.859, 6.564], [6.428, 7.874, 8.425], [5.076, 3.48, 5.936], [2.205, 9.547, 6.024], [0.645, 10.102, 5.868], [0.906, 2.618, 6.198], [0.977, 9.071, 8.835], [0.717, 1.18, 5.396], [4.669, 3.577, 10.216], [3.995, 2.358, 6.465], [5.842, 6.102, 6.503], [2.51, 2.918, 6.073], [4.596, 0.791, 8.847], [4.508, 1.015, 10.437], [0.59, 2.769, 7.818], [10.373, 3.712, 5.522], [1.634, 7.082, 10.518], [10.183, 8.895, 5.173], [3.982, 4.921, 13.608], [7.055, 10.087, 10.931], [2.82, 9.324, 10.905], [9.691, 4.575, 21.891], [4.537, 3.448, 19.946], [9.78, 1.698, 19.542], [9.79, 3.828, 15.229], [0.942, 0.44, 22.184], [6.19, 8.349, 23.281], [2.686, 3.102, 23.283], [6.19, 9.822, 21.892], [10.156, 0.82, 15.345], [1.493, 9.915, 18.312], [6.19, 1.85, 21.698], [4.537, 1.368, 15.142], [5.958, 9.171, 18.333], [4.438, 1.806, 23.656], [0.94, 1.81, 23.656], [4.53, 0.828, 20.07], [4.567, 4.753, 18.351], [9.69, 3.104, 23.284], [2.692, 9.825, 21.898], [9.67, 7.087, 19.64], [6.187, 3.101, 23.283], [0.76, 5.39, 16.711], [0.94, 7.058, 23.657], [9.693, 8.353, 23.285], [6.143, 2.053, 19.441], [2.691, 1.853, 21.698], [8.162, 8.317, 19.324], [4.44, 0.439, 22.183], [4.438, 5.687, 22.177], [7.923, 10.028, 18.076], [6.193, 7.099, 21.694], [1.115, 0.55, 20.053], [7.936, 1.806, 23.655], [2.35, 3.888, 13.286], [0.927, 5.795, 20.03], [2.932, 2.052, 19.56], [7.941, 7.056, 23.65], [0.94, 5.692, 22.181], [6.185, 7.554, 19.535], [0.936, 4.253, 23.71], [7.811, 0.581, 19.997], [2.494, 1.092, 17.697], [0.911, 2.99, 19.939], [4.439, 4.247, 23.704], [9.003, 2.233, 16.101], [0.703, 8.182, 19.233], [9.696, 1.855, 21.7], [2.691, 8.351, 23.283], [4.488, 6.268, 20.0], [6.531, 4.067, 18.236], [3.141, 8.872, 18.888], [9.942, 2.918, 17.859], [7.938, 4.248, 23.706], [7.526, 8.887, 16.353], [9.693, 9.825, 21.897], [9.873, 0.054, 18.276], [8.156, 3.11, 19.938], [6.189, 4.572, 21.891], [2.588, 7.176, 19.537], [9.386, 5.435, 18.408], [4.442, 7.054, 23.65], [2.689, 7.102, 21.696], [9.701, 7.104, 21.697], [7.616, 1.424, 17.581], [7.939, 5.687, 22.179], [4.284, 4.316, 16.402], [2.687, 4.575, 21.895], [7.94, 0.437, 22.184], [4.442, 9.496, 23.708], [7.939, 9.497, 23.709], [0.942, 9.501, 23.713], [0.824, 4.352, 18.519], [5.515, 2.641, 12.432], [0.88, 10.083, 15.148], [9.364, 7.526, 12.641], [9.236, 6.432, 15.156], [6.15, 6.805, 15.052], [2.6, 5.203, 16.023], [1.056, 9.14, 16.568], [7.018, 8.422, 13.167], [4.863, 2.149, 17.825], [6.994, 2.223, 13.363], [2.368, 3.312, 15.313], [7.773, 6.991, 14.134], [1.26, 5.418, 14.394], [4.456, 6.566, 14.112], [3.662, 2.316, 16.465], [4.728, 9.249, 15.48], [4.334, 10.043, 12.942], [5.805, 6.678, 17.814], [9.769, 5.835, 10.793], [7.414, 2.691, 15.029], [7.981, 4.556, 19.003], [5.878, 8.27, 16.553], [2.661, 3.577, 18.138], [2.841, 5.985, 17.962]]}, "run_times": ["melt and quench of 2 cells with the learned potential PET-MAD, 64 runs (168 atoms): 2,078 to 5,121 s each on 4 vCPUs (AMD EPYC, Intel Xeon).", "r²SCAN relaxation, 128 runs (168 atoms): 101 to 669 s each on 16 vCPUs (AMD EPYC, Intel Xeon).", "HSE06 single point, 4 runs (168 atoms): 376 to 597 s each on 16 vCPUs (AMD EPYC)."]}